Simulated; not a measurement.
{"title": "On α-AlF₃(01-12) at its fivefold site, AlCl₃ hands one Cl to one Al atom, and leaves with one of the surface's halogen atoms", "sort": "barrier of a ligand exchange", "process": "A model of a step in thermal atomic layer etching. Materials and reagents are varied systematically, so this pair needn't be a known or workable etch.", "equation": "F* + AlCl₃ → Cl* + AlFCl₂", "notation": "A star marks what is bound to the surface. Each gas is the one written molecule, though some would condense or form dimers, as those of Al and Ga do strongly.", "surface": "α-AlF₃(01-12) at its fivefold site. The reacting atom is one of the top Al atoms, chosen for its low coordination. It starts with 5 F as neighbours, of which no F is terminal. Only paths that hand the ligand to that atom were searched.", "series": [{"series": "On fluorides and fluorinated surfaces, AlCl₃ hands one Cl to a metal atom, and leaves with one of the surface's halogen atoms", "what_changes": "the surface", "here": "α-AlF₃(01-12) at its fivefold site"}, {"series": "On surfaces of AlF₃, AlCl₃ hands one Cl to a metal atom, and leaves with one of the surface's halogen atoms", "what_changes": "the face or the site", "here": "α-AlF₃(01-12) at its fivefold site"}, {"series": "On the fivefold site of the (01-12) face of a trifluoride of corner-sharing octahedra, AlCl₃ hands one Cl to a metal atom, and leaves with one of the surface's halogen atoms", "what_changes": "the compound", "here": "AlF₃"}, {"series": "On α-AlF₃(01-12) at its fivefold site, a reagent hands one Cl to one Al atom, and leaves with one of the surface's halogen atoms", "what_changes": "the reagent", "here": "AlCl₃"}, {"series": "On α-AlF₃(01-12) at its fivefold site, MCl₃ hands one Cl to one Al atom, and leaves with one of the surface's halogen atoms", "what_changes": "the central atom M", "here": "Al"}, {"series": "On α-AlF₃(01-12) at its fivefold site, a compound of Al hands one Cl to one Al atom, and leaves with one of the surface's halogen atoms", "what_changes": "the ligands that stay", "here": "AlCl₃"}, {"series": "On α-AlF₃(01-12) at its fivefold site, AlL₃ hands one L to one Al atom, and leaves with one of the surface's halogen atoms", "what_changes": "the ligand L", "here": "Cl"}], "method": {"slab": "The slab was cut from the crystal, at r²SCAN+rVV10's lattice, as a stoichiometric and nonpolar one whose ending the learned potential PET-MAD chose. Both its sides were relaxed in r²SCAN+rVV10 before its lowest atoms were held. For this record DFT relaxed all but the 56 held atoms of the slab's 192 (Al₄₈F₁₄₄), in a periodic cell of 13.87 by 13.87 Å at 88° (1.92 nm²) that is 27.5 Å high.", "dft": "Plane-wave PAW DFT, with a cutoff of 570 eV (around which the plane waves fade out), the Γ point alone, Gaussian smearing of 0.02 eV and a dipole correction. Each gas is one molecule in a box, at the same cutoff. Structures were converged on r²SCAN+rVV10's own forces, to 0.03 eV/Å unless a doubt says otherwise, by our optimiser, in which a learned potential only chooses the next point. Each energy is then a single point with a search for lower electronic states, magnetic ones included. The values in HSE06-D3(BJ), rev-vdW-DF2, RPBE and ωB97M-V are such single points on r²SCAN+rVV10's structures, and not those methods' own minima or saddles. RPBE has no dispersion term, so can put a state that dispersion binds, as it does a large adsorbed molecule, far too high.", "search": "Paths were searched with the potential PET-MAD (PET-MAD-S 1.6, learned from r²SCAN without spin), with D3(BJ) added. From 48 choices of reacting atoms it relaxed 241 poses with the bonds half made, tried to climb from 48 of them to saddles, and drove the bonds from 20 other starts, and found 28 paths, repeats included. The choices were of these sorts: Al goes to a terminal F that isn't bonded to that Al atom; Al goes to a bridging F of the same Al atom; Al goes to a bridging F that isn't bonded to that Al atom. 4 of the lowest paths were then tried in DFT. The record gives one that runs downhill from the gas if there is one, and otherwise the lowest, preferring those without side reactions. A lower path, or another reaction altogether, may exist. Any barrier between the gas and the path's start wasn't searched for in DFT. Where a path's products lie above its saddle, it was ranked mostly by their energy in the potential. The potential also searched for deeper bound states, from about 30 starts in which the ligand had already passed. In r²SCAN+rVV10, none had a rise to the products over 0.1 eV above the path's largest.", "zero_point_terms": "They are harmonic, from the vibrations of 16 atoms at and around the reacting bonds, with all the others held.", "warnings": "The optimiser's points go through the program's interface for dynamics, which can warn of a trajectory's energy whenever the search jumps to an unrelated structure. A real change of electronic state at a given structure shows against its single point, and is then listed as a doubt."}, "known_errors": ["This sort missed our check against the temperatures at which chlorosilanes begin to exchange Cl for F on fluoride powders, which tests only an order. Over 14 cases, the path's highest point over the free reagent in r²SCAN+rVV10 put 16 of 22 like pairs (73%) in the measured order, where the mark was 75% and chance gives 50%. No other reagent or sort of surface was tested. Si(CH₃)₄, which doesn't react, lay above SiCl₄ on 5 of the 5 fluorides that have both values, where the mark was 5 of 6. No single step's measured barrier was found.", "A search with twice the effort and another seed led DFT to a highest saddle or a product over 0.1 eV lower in 8 of 28 repeated cases (by up to 1.19 eV), and to another sort of outcome in 3. On bare oxides alone, it found a lower one in 4 of 7. A finer k-mesh changed 14 cases' energies by 0.003 eV on average (0.4% of their mean size), and by at most 0.01.", "Molecules and crystals passed our check of the changes between like cases, against measured or tabulated enthalpies, which include the vibrations that these energies lack. r²SCAN+rVV10's mean errors, with their shares of the enthalpies' mean size, were 0.17 eV (5%) for 19 sublimations of halides, 0.10 eV (9%) for 13 gaseous dimers and adducts, 0.31 eV (33%) for 9 gas reactions that each exchange two to four F for Cl (half of it from InF₃ alone) and 0.33 eV (35%) for 4 reactions that form gaseous acetylacetonates. In the first two groups its values mostly lie above the enthalpies. On r²SCAN+rVV10's structures the four shares were 4, 8, 50 and 52% in HSE06-D3(BJ); 11, 10, 39 and 46% in rev-vdW-DF2; 43, 42, 41 and 53% in RPBE; 4, 5, 35 and 24% in ωB97M-V.", "Energies are electronic ones, extrapolated to no smearing, with no zero-point, thermal or entropy terms and no spin–orbit coupling. They hold for this slab and coverage, and the slab's size wasn't varied for this case."], "doubts": ["Some of these results are doubtful; see the notes after them."], "reacting_bonds": {"site_and_mechanism": "Al goes to a terminal F that isn't bonded to that Al atom", "bonds_to_form": ["Cl196–Al16", "Al193–F178"], "bonds_to_break": ["Al193–Cl196"], "bonds_free_to_break_or_stay": ["F178–Al18"]}, "outcome": "No saddle was found on this path. The atoms were dragged into the product's bonding, and fell out of it when they were let go. So as far as it was followed, the step needs only the rise to the products apart. The rest of the way to the gas wasn't calculated.", "values": [{"quantity": "rise with no saddle", "definition": "The energy of the products apart less that of the adsorbed complex. r²SCAN+rVV10 found no saddle on the way. The other methods didn't test for one.", "eV": {"r²SCAN+rVV10": 3.0, "HSE06-D3(BJ)": 2.8, "rev-vdW-DF2": 2.48, "RPBE": 1.27, "ωB97M-V": 2.88}, "agreement": "The slab's 4 methods with dispersion span 0.52 eV, or 17% of r²SCAN+rVV10's value.", "zero_point_term_to_add_eV": {"r²SCAN+rVV10": -0.06}}, {"quantity": "adsorption energy", "definition": "The energy of the adsorbed complex less that of the reactants apart. It's negative where the gas binds. That state is a chemically bound adduct, with Al193–F177 formed. Only places near the reacting sites were searched.", "eV": {"r²SCAN+rVV10": -2.88, "HSE06-D3(BJ)": -2.7, "rev-vdW-DF2": -2.38, "RPBE": -1.06, "ωB97M-V": -2.79}, "agreement": "The slab's 4 methods with dispersion agree on the sign, and span 0.50 eV, or 17% of r²SCAN+rVV10's value. RPBE, without dispersion, has the same sign as r²SCAN+rVV10.", "zero_point_term_to_add_eV": {"r²SCAN+rVV10": 0.06}}, {"quantity": "reaction energy", "definition": "The energy of the products apart less that of the reactants apart. It's negative where the step releases energy. The surface after was relaxed from this path's end, and may not be in its lowest form.", "eV": {"r²SCAN+rVV10": 0.12, "HSE06-D3(BJ)": 0.09, "rev-vdW-DF2": 0.1, "RPBE": 0.2, "ωB97M-V": 0.08}, "agreement": "The slab's 4 methods with dispersion agree on the sign, and span 0.04 eV, or 33% of r²SCAN+rVV10's value. RPBE, without dispersion, has the same sign as r²SCAN+rVV10.", "zero_point_term_to_add_eV": {"r²SCAN+rVV10": -0.01}}], "notes": ["Once the gas had left, the ligand moved to another atom, from Al16 to Al18.", "DFT also converged a saddle of a proposed path, at -1.19 eV from the reactants apart, which isn't on the path that is given."], "states": {"about": "All of these are r²SCAN+rVV10's, unless a key names another method. An atom's number is its place in the cell, and a bonded neighbour is any atom within about 1.3 times the sum of the covalent radii, which at a saddle can be a mere contact. Energies count from the surface before the step, with any arriving gas far away. A slab's gap and edges are those of the whole thin slab at its k-points, surface states and underside included, so they aren't the material's own. Where a molecule has no bound empty level, its LUMO is a state of its box. The dipole is the whole cell's, and is positive where its positive end is on top.", "in_order": [{"state": "the surface before the step", "is": "a minimum", "lengths_Å": {"F178–Al18": 1.66}, "bonded_neighbours_Å": {"Al16": "F102 1.73, F103 1.75, F101 1.76, F100 1.76, F104 1.76", "Al18": "F178 1.66, F65 1.83, F117 1.84, F105 1.85, F104 1.86, F61 1.90", "F178": "Al18 1.66"}, "bader_charges_e": {"Al16": 2.66, "Al18": 2.66, "F178": -0.87}, "gap_eV": {"r²SCAN+rVV10": 6.76, "HSE06-D3(BJ)": 8.19}, "band_edges_from_the_vacuum_eV": {"r²SCAN+rVV10": {"highest_filled": -10.18, "lowest_empty": -3.42}, "HSE06-D3(BJ)": {"highest_filled": -11.36, "lowest_empty": -3.17}}, "dipole_e_Å": 0.0}, {"state": "the arriving gas", "is": "a molecule of AlCl₃", "lengths_Å": {"Al193–Cl196": 2.07}, "bonded_neighbours_Å": {"Al193": "Cl195 2.07, Cl196 2.07, Cl194 2.07", "Cl196": "Al193 2.07"}, "bader_charges_e": {"Al193": 2.44, "Cl196": -0.81}, "homo_lumo_gap_eV": {"r²SCAN+rVV10": 6.51, "HSE06-D3(BJ)": 7.14}}, {"state": "the adsorbed complex", "is": "a minimum off the path, the lowest that was found with the gas whole, which may lie at another site", "energy_eV": -2.88, "lengths_Å": {"Al193–Cl196": 2.07, "Al193–F177": 1.81, "Al193–F180": 1.86}, "bonded_neighbours_Å": {"F177": "Al193 1.81, Al31 1.81", "F180": "Al36 1.79, Al193 1.86", "Al193": "F177 1.81, F180 1.86, Cl196 2.07, Cl194 2.31, Cl195 2.44", "Cl196": "Al193 2.07"}, "bader_charges_e": {"F177": -0.9, "F180": -0.9, "Al193": 2.54, "Cl196": -0.8, "sum over the atoms from the gas": 0.13}, "gap_eV": {"r²SCAN+rVV10": 5.57, "HSE06-D3(BJ)": 6.5}, "dipole_e_Å": 0.24, "other_bonds_since_the_reactants": "Al15–Cl195, Al16–Cl194, Al31–F177, F177–Al193 and F180–Al193 formed, and Al15–F177 parted"}, {"state": "the path's start", "is": "a minimum", "energy_eV": -2.22, "lengths_Å": {"Cl196–Al16": 2.36, "Al193–F178": 1.78, "Al193–Cl196": 2.21, "F178–Al18": 1.77}}, {"state": "the path's end", "is": "no minimum, but the point to which the atoms were dragged", "energy_eV": -1.33, "lengths_Å": {"Cl196–Al16": 2.24, "Al193–F178": 1.74, "Al193–Cl196": 2.97, "F178–Al18": 1.82}}, {"state": "the surface after the step", "is": "a minimum", "lengths_Å": {"Cl196–Al16": 3.81}, "bonded_neighbours_Å": {"Al16": "F102 1.73, F103 1.75, F100 1.76, F101 1.76, F104 1.77", "Al18": "F65 1.83, F117 1.84, F105 1.84, F104 1.85, F61 1.91, Cl196 2.14", "Cl196": "Al18 2.14"}, "bader_charges_e": {"Al16": 2.66, "Al18": 2.63, "Cl196": -0.81}, "gap_eV": {"r²SCAN+rVV10": 5.27, "HSE06-D3(BJ)": 6.19}, "band_edges_from_the_vacuum_eV": {"r²SCAN+rVV10": {"highest_filled": -8.7, "lowest_empty": -3.43}, "HSE06-D3(BJ)": {"highest_filled": -9.37, "lowest_empty": -3.18}}, "dipole_e_Å": -0.01, "other_bonds_since_the_reactants": "Al18–Cl196 formed"}, {"state": "the leaving gas", "is": "a molecule of AlCl₂F", "lengths_Å": {"Al193–F178": 1.63}, "bonded_neighbours_Å": {"F178": "Al193 1.63", "Al193": "F178 1.63, Cl195 2.06, Cl194 2.06"}, "bader_charges_e": {"F178": -0.87, "Al193": 2.5}, "homo_lumo_gap_eV": {"r²SCAN+rVV10": 6.72, "HSE06-D3(BJ)": 7.36}}]}, "structures": {"about": "Positions in Å of the reacting groups and the atoms that hold them, with the vacuum along +z. The minima and saddles are r²SCAN+rVV10's. The slab is periodic in its plane, so two bonded atoms may be printed a cell apart.", "the path's start": "Al16 10.96 3.85 14.74; Al18 10.85 0.35 14.80; F61 11.07 -0.05 13.04; F65 12.61 0.08 15.10; F100 12.70 4.09 14.41; F101 10.75 5.58 15.05; F102 10.59 4.11 12.98; F103 9.24 3.51 15.04; F104 11.19 2.06 14.43; F105 9.07 0.61 14.51; F117 10.52 -1.40 15.14; F178 10.57 0.71 16.51; Al193 10.86 1.67 17.98; Cl194 12.57 0.86 18.84; Cl195 9.01 1.76 18.92; Cl196 11.38 3.61 17.05", "the surface after the step": "Al16 10.92 3.88 14.53; Al18 10.81 0.40 14.91; F61 11.07 0.00 13.07; F65 12.61 0.09 15.08; F100 12.66 4.08 14.43; F101 10.80 5.52 15.13; F102 10.52 4.21 12.88; F103 9.29 3.56 15.09; F104 11.20 2.13 14.37; F105 9.06 0.63 14.39; F117 10.51 -1.40 15.12; Cl196 10.43 0.96 16.94"}, "notes_on_the_results": {"doubts": ["The path was followed only to where the leaving halogen is still bonded to the surface, so a saddle may follow, and the rise may be larger."]}, "run_times": ["search for a molecule's low forms with the learned potential OrbMol-v2, 2 runs (4 atoms): 10 to 14 s each on 8 vCPUs (AMD EPYC).", "search for the step's paths with the learned potential PET-MAD and D3(BJ) (196 atoms): 5,866 s on 16 vCPUs (AMD EPYC).", "r²SCAN+rVV10 relaxation, with the learned potential PET-MAD choosing the steps, 10 runs (192 to 196 atoms): 61 to 292 s each on 16 vCPUs (AMD EPYC, Intel Xeon).", "r²SCAN+rVV10 single point, with a search for lower electronic states, 12 runs (192 to 196 atoms): 75 to 208 s each on 16 vCPUs (AMD EPYC, Intel Xeon).", "r²SCAN+rVV10 relaxation of a molecule in the DFT code, with the learned potential PET-MAD choosing the steps, 3 runs (4 atoms): 24 to 36 s each on 8 vCPUs (Intel Xeon).", "r²SCAN+rVV10 single point of a molecule in the DFT code, with a search for lower electronic states, 5 runs (4 atoms): 20 to 45 s each on 8 vCPUs (AMD EPYC, Intel Xeon).", "r²SCAN+rVV10 search for saddles and their ends in the DFT code, with the learned potential PET-MAD choosing the steps (196 atoms): 3,354 s on 16 vCPUs (Intel Xeon).", "rev-vdW-DF2 single point of a molecule in the DFT code, with a search for lower electronic states, 4 runs (4 atoms): 22 to 28 s each on 8 vCPUs (AMD EPYC, Intel Xeon).", "RPBE single point of a molecule in the DFT code, with a search for lower electronic states, 4 runs (4 atoms): 10 to 17 s each on 8 vCPUs (AMD EPYC, Intel Xeon).", "HSE06-D3(BJ) single point of a molecule in the DFT code, with a search for lower electronic states, 4 runs (4 atoms): 23 to 34 s each on 8 vCPUs (AMD EPYC, Intel Xeon).", "ωB97M-V single point of a molecule in the DFT code, with a search for lower electronic states, 4 runs (4 atoms): 54 to 80 s each on 8 vCPUs (AMD EPYC, Intel Xeon).", "rev-vdW-DF2 single point, with a search for lower electronic states, 3 runs (192 atoms): 48 to 57 s each on 16 vCPUs (AMD EPYC).", "RPBE single point, with a search for lower electronic states, 3 runs (192 atoms): 39 to 53 s each on 16 vCPUs (AMD EPYC).", "HSE06-D3(BJ) single point, with a search for lower electronic states (192 atoms): 21 s on one H100.", "ωB97M-V single point, with a search for lower electronic states, 3 runs (192 atoms): 36 to 45 s each on one H200.", "rev-vdW-DF2 single points on 2 structures in the DFT code, with a search for lower electronic states (196 atoms): 308 s on 16 vCPUs (Intel Xeon).", "RPBE single points on 2 structures in the DFT code, with a search for lower electronic states (196 atoms): 100 s on 16 vCPUs (AMD EPYC).", "HSE06-D3(BJ) single points on 2 structures in the DFT code, with a search for lower electronic states (196 atoms): 41 s on one H100.", "ωB97M-V single points on 2 structures in the DFT code, with a search for lower electronic states (196 atoms): 91 s on one H100.", "r²SCAN+rVV10 force constants by finite differences in the DFT code, 3 runs (192 to 196 atoms): 898 to 2,971 s each on 16 vCPUs (AMD EPYC, Intel Xeon).", "r²SCAN+rVV10 force constants by finite differences in the DFT code, 2 runs (4 atoms): 134 to 138 s each on 8 vCPUs (Intel Xeon).", "search for bound states with the learned potential PET-MAD and D3(BJ) (196 atoms): 288 s on 16 vCPUs (Intel Xeon).", "HSE06-D3(BJ) single point, with a search for lower electronic states, 2 runs (192 atoms): 16 to 17 s each on one H200.", "search for low forms with the learned potential PET-MAD and D3(BJ) (192 atoms): 3,221 s on 16 vCPUs (AMD EPYC).", "r²SCAN+rVV10 relaxation of a molecule in the DFT code, with the learned potential OrbMol-v2 choosing the steps, 2 runs (4 atoms): 14 to 15 s each on 16 vCPUs (AMD EPYC)."]}